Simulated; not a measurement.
{"formula": "Sc6Co5Cu", "space_group": "Immm", "property": "orbital make-up of the electronic states", "method": {"name": "r²SCAN, with Löwdin's projections of the states", "program": "our DFT code", "known_error": "In our tests on 61 crystals, our DFT code and VASP agreed within 0.05 eV on a centre and 1 point on a share nine times in ten, but another choice of orbitals often changes a share by 10 to 60% of itself, and typically moves a centre by 0.1 eV, or by 0.3 for an early metal's d and 0.7 for a metal's p."}, "notes": ["Our DFT code projects the states on free atoms' orbitals, made orthogonal by Löwdin's method, and our own script averages over energy, so counts and shares are approximate.", "A shell's centre is the mean energy of the middle 80% of its filled states, over all its element's atoms, and its marks are the means around their 10% and 90% points. Its count includes its share of the bonds, so a formally empty shell has one too.", "Energies are from the Fermi level, and states are counted down to −12 eV, or −17 for Sc 3d. A shell may have gaps between its marks, so its centre is a mean and needn't be a level. Weight in a distant band can pull a mark far out, and the centre too.", "Densities of states are of both spins, and are converged to about 5%, except beside narrow peaks and in dips. Those at the Fermi level are averaged over about 0.1 eV, so beside a steep edge they take in its tail.", "The rest of the states lies in shells that aren't named, such as most elements' outer s, or in no orbital, as between the atoms. Most metals' empty p shells aren't projected on, so their neighbours' counts and shares take in part of that weight.", "The d shell of Sc is wide enough to take in part of the neighbours' states, so its weight in the filled states and at the Fermi level can be too high.", "The remaining notes are on the crystal's structure and ground state.", "r²SCAN puts the magnetic metals Cr, Fe and Co too low in energy beside many of their compounds, so one that has been made can seem unstable, most of all where that element is among its competing phases.", "r²SCAN can give a metal moments that are too large, or that the real one lacks, and can choose the wrong order."], "structure": {"cell": {"a": 4.479, "b": 6.347, "c": 13.397}, "sites": [["Sc", "4g", 0, 0.241, 0], ["Sc", "8l", 0, 0.2547, 0.3299], ["Co", "2b", 0, 0.5, 0.5], ["Co", "4i", 0, 0, 0.1661], ["Co", "4j", 0.5, 0, 0.3345], ["Cu", "2c", 0.5, 0.5, 0]], "relaxed_in": "r²SCAN", "starting_structure": "a calculated one from the Alexandria database"}, "values": {"filled_shells": {"Sc 3d": {"electrons_per_atom": 2.0, "centre_eV": -1.8, "lower_mark_eV": -3.6, "upper_mark_eV": -0.5}, "Co 3d": {"electrons_per_atom": 7.9, "centre_eV": -1.82, "lower_mark_eV": -3.0, "upper_mark_eV": -0.9}, "Cu 3d": {"electrons_per_atom": 9.7, "centre_eV": -3.49, "lower_mark_eV": -3.8, "upper_mark_eV": -2.8}}, "states_at_the_fermi_level_per_eV_per_atom": 0.4, "mean_states_per_eV_per_atom_in_ranges_from_the_fermi_level": {"−1.5 to 0 eV": 1.21, "−0.3 to 0 eV": 0.38, "0 to 0.3 eV": 0.42, "0 to 1.5 eV": 0.5}, "shares_at_the_fermi_level_percent": {"Sc 3d": 46, "Co 3d": 18, "Cu 3d": 2, "the rest": 35}, "states_at_the_fermi_level_per_eV_per_atom_of_its_element": {"Sc 3d": 0.36, "Co 3d": 0.17, "Cu 3d": 0.075}}, "ground_state": {"method": "r²SCAN", "program": "our DFT code", "energy_above_hull_meV_per_atom": 3, "magnetic_order": "ferromagnetic"}, "notes_on_the_results": {"notes": ["Within 1.5 eV of the Fermi level the density of states, per eV and atom and averaged over about 0.1 eV, is highest (2.17) at −0.95 eV. Within 1.5 eV of the Fermi level it is lowest (0.37) at −0.10 eV."]}, "run_times": {"this_property": ["Our DFT code, r²SCAN single point with density of states (12 atoms, 9×9×9 k-mesh, 16×16×16 k-mesh for the density of states, spin-polarised): 3.1 min on 16 vCPUs (AMD EPYC)."]}}